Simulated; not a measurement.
{"formula": "Pb2ZrTiO6", "space_group": "R3m", "property": "point defect", "of": {"defect": "interstitial Ni"}, "method": {"name": "HSE06 supercell at one k-point, with the atoms relaxed from where r²SCAN left them after a search in PBEsol, and corrected for its size, with r²SCAN's changes of energy in a larger supercell of 130 atoms", "program": "VASP 6.6.1, with our DFT code for the band gap and the permittivities, and pydefect 0.10.1 for the correction", "known_error": "Twelve levels of V to Ni in five semiconductors, none an oxide or halide, lay 0.2 eV too near the valence band on average and up to 0.75; those tests had no larger supercell and no relaxation in the hybrid. This method failed a later check on impurities of many sorts, though it would have passed without the cases in Ge. It missed 11 of 52 measured levels, and we allowed at most a fifth. With each missed one put at a band edge, it was off by 17% of the gap on average, and a guess of mid-gap by 24%. That leaves out 54 more, which it hadn't settled or hadn't been run for. Of the 33 in hosts other than Ge it missed 2, and was off by 9%, against that guess's 24%."}, "notes": ["Charges from +4 to 0 were calculated, in a supercell of 60 atoms whose images lie 10.0 Å apart. There, at one mean-value k-point, away from Γ, VASP relaxed 45 defect structures with PBEsol, and then, with r²SCAN, the best at each charge that the defect held. A relaxation stops, often at its first step in the second functional, once it is predicted to gain under 4 meV more in the first or 8 meV in the second, and that gain is counted. One that runs out of steps may have up to 50 meV left. The size correction (after Kumagai and Oba) uses a static permittivity of 30 to 171 by axis.", "Only its likeliest places were calculated, so a lower one may have been missed. Only the nearest neighbours are listed, so longer bonds may be left out.", "In such a compound of Pb and Ti, HSE06's gap may be too wide as well as too narrow, and the levels' depths err with it.", "The remaining notes are on the crystal's structure and ground state.", "In a wide-gap oxide of Ti, V, Nb, Ta, Mo or W, the gap in r²SCAN is typically 0 to 15% below the measured edge of absorption, by our tests."], "caution": "Some of these results are doubtful; see the notes after them.", "structure": {"cell": {"a": 5.735, "c": 14.245}, "sites": [["Pb", "3a", 0, 0, 0], ["Pb", "3a", 0, 0, 0.4975], ["Zr", "3a", 0, 0, 0.7296], ["Ti", "3a", 0, 0, 0.2297], ["O", "9b", 0.1667, 0.8333, 0.2936], ["O", "9b", 0.1768, 0.8232, 0.7987]], "relaxed_in": "r²SCAN", "starting_structure": "a calculated one from the Materials Project"}, "values": {"host_band_gap_eV": 3.89, "stable_charges": [4, 3, 2, 1, 0], "further_charges_may_be_stable": true, "transition_levels": [{"charges": "+4/+3", "above_valence_band_eV": 0.31, "below_conduction_band_eV": 3.58}, {"charges": "+3/+2", "above_valence_band_eV": 0.98, "below_conduction_band_eV": 2.91}, {"charges": "+2/+1", "above_valence_band_eV": 2.1, "below_conduction_band_eV": 1.79}, {"charges": "+1/0", "above_valence_band_eV": 3.79, "below_conduction_band_eV": 0.1}], "capture_of_a_carrier": {"charge_before": 1, "captures": "hole", "zero_phonon_line_eV": 2.1, "relaxation_energy_eV": 1.27, "mean_phonon_energy_meV": 56, "huang_rhys_factor": 22.6, "classical_barrier_to_nonradiative_capture_eV": 0.14, "emission_peak_if_radiative_eV": 0.83, "emission_width_at_300_K_eV": 0.71}}, "ground_state": {"method": "r²SCAN", "program": "our DFT code", "energy_above_hull_meV_per_atom": 31, "magnetic_order": "none"}, "notes_on_the_results": {"notes": ["VASP then relaxed the perfect cell and five of the defect's structures in HSE06, on the same lattice. The perfect cell's atoms moved by up to 0.03 Å, which gained 0.04 eV, and the defect's structures were given the same moves beforehand. The valence-band top is the perfect cell's highest level, moved by r²SCAN's step from its k-point to the true top. The gap of 3.89 eV is HSE06's by our DFT code on r²SCAN's structure, plus the 0.01 eV by which relaxing widened it at the cell's k-point. These values leave out spin–orbit coupling, which narrows the ground state's gap by 0.04 eV.", "With r²SCAN, VASP also relaxed the states that are stable or nearly so in a larger supercell, of 130 atoms whose images lie 12.8 Å apart, and corrected them likewise. That changed their energies by +0.20 eV at +4, +0.13 eV at +3, +0.14 eV at +2, +0.11 eV at +1 and 0.00 eV at 0. HSE06 wasn't run in that cell, and its energies at those charges are given the same changes. A still larger cell might move a level by up to as much again, either way.", "As the Fermi level rises through the gap, the defect's charge goes from +4 to +3, then +2, then +1, then 0. (+4/+3) lies 0.31 eV above the valence-band top and 3.58 eV below the conduction-band bottom. (+3/+2) lies 0.98 eV above the valence-band top and 2.91 eV below the conduction-band bottom. (+2/+1) lies 2.10 eV above the valence-band top and 1.79 eV below the conduction-band bottom. (+1/0) lies 3.79 eV above the valence-band top and 0.10 eV below the conduction-band bottom. No negative state was found to be stable in the gap.", "Counting from the valence-band top, the study from r²SCAN's energies, in HSE06's gap of 3.88 eV on r²SCAN's structure, has (+4/+3) at 0.49 eV; (+3/+2) at 1.13 eV; (+2/+1) at 2.15 eV; (+1/0) at 3.15 eV.", "At a charge of +2, it has 4 O at 1.88 Å, and one Pb atom has moved 0.8 Å away from it. At a charge of +1, with one unpaired electron and 83% of the atoms' spin on one Ni, it has 4 O at 2.04 Å, and one Pb atom has moved 0.8 Å away from it. At a charge of +3, with one unpaired electron and 62% of the atoms' spin on one Ni, it has 4 O at 1.86 Å, and one Pb atom has moved 0.7 Å away from it. At a charge of 0, it has 3 O at 1.90 to 2.04 Å. At a charge of +4, it has 4 O at 1.85 Å.", "The defect's own relaxation in HSE06 gained 0.10 eV at +4, 0.04 eV at +3, 0.05 eV at +2, 0.04 eV at +1 and 0.05 eV at 0.", "At a charge of +1 the defect can capture a hole from the valence-band top, which frees 2.10 eV. The atoms then move, by 2.5 amu^½ Å in mass-weighted distance, and give 1.27 eV to phonons, so the emission peaks at 0.83 eV. Of that relaxation, 0.33 eV is the correction for the cell's size, mostly for the ions' polarisation beyond it. The motion and its forces are only those within the cell. By the forces that set off that motion, the phonons' mean energy is 56 meV, and so the Huang–Rhys factor is 23. That makes the band 0.63 eV wide at half its height in the cold, and 0.71 eV at 300 K. The two states' parabolas cross 0.14 eV up, which is the classical barrier to capture without light. Any error in HSE06's gap passes into these energies. Stiff modes rule the phonons' mean energy, so the Huang–Rhys factor is a lower bound. This isn't the light of a transition within Ni's own d or f shells, which wasn't calculated. In our one test, HSE06 put the emission of C in GaN 0.6 eV too low.", "At a charge of +4, +2 and 0 at least one starting structure didn't settle, or rearranged the whole cell, and is left out. Where Ni has a partly filled d or f shell, its levels are less sure, since its starting structures and spins come from semilocal functionals, and a hybrid too can misplace such a shell. No run was made at a negative charge, since the search stops where PBEsol shows no level of the defect's own for more electrons, so such a state isn't ruled out.", "The functionals r²SCAN, HSE06 and DD-RSH-CAM agree that this defect can turn positive (a donor level), but not on its charges: in r²SCAN and HSE06 it is stable at a charge of +4, +3, +2, +1 and 0; in DD-RSH-CAM at +3, +2, +1 and 0. A level counts here however deep it is, and needn't dope the crystal. Further charges may be stable in each. Of the levels that can be compared, (+1/0) differs most: r²SCAN and HSE06 put it 81% and 97% of the way up their gaps, and differ by 16% of the gap. Levels that aren't settled in DD-RSH-CAM are left out of this comparison, and the functionals may differ more on those. These results aren't independent: each hybrid starts from r²SCAN's structures and spins and tries no other charge, and r²SCAN takes HSE06's band edges.", "Across a series of dopants between the atoms in this crystal, r²SCAN, HSE06 and DD-RSH-CAM only partly agree on the trend of the levels that all three give as values. Among 6 dopants, 13 pairs of those levels have the same charges and lie at least 5% of the gap apart in some functional, and all three put 9 of these pairs in the same order. That leaves out any level that one of them doesn't settle, on which they may agree less. On whether a dopant can turn positive, negative, both or neither anywhere in the gap, they agree for 5 of the 5 whose stable charges all three give.", "The remaining notes are on the crystal's structure and ground state.", "Another structure of this formula, one from the Materials Project in space group P4mm, lies 10 meV per atom below the crystal."]}, "run_times": {"this_property": ["Our DFT code, r²SCAN single point (10 atoms, 4×4×4 k-mesh): 6 s on 4 vCPUs (AMD EPYC).", "Our DFT code, HSE06 single point with band energies (10 atoms, 50 k-points, bands at 3 k-points): 34 s on 16 vCPUs (AMD EPYC).", "Our DFT code, r²SCAN single point with band energies (10 atoms, 5×5×5 k-mesh, bands at 4 k-points): 7 s on 4 vCPUs (AMD EPYC).", "Our DFT code, r²SCAN DFPT Γ-point phonons, permittivity and Born charges with their ground state (10 atoms, 4×4×4 k-mesh, further k-points of its own for the field's response): 17 s on 16 vCPUs (AMD EPYC).", "Our DFT code, r²SCAN DFPT Γ-point phonons with their ground state (10 atoms, 320 k-points): 36 s on 16 vCPUs (AMD EPYC).", "pydefect, finite-size charge corrections, 51 runs: 2 to 4 s each on 4 vCPUs, summing to 2.0 min.", "Its runs, timed or not, include those on the perfect crystal, and the semilocal search for the defect's structures."]}}